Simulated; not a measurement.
{"formula": "SrC4O4·3H2O", "space_group": "P-1", "property": "spin–orbit splittings at the band edges", "method": {"name": "r²SCAN with spin–orbit coupling", "program": "dft", "known_error": "In our tests on 11 semiconductors with no atom heavier than tellurium, r²SCAN's split-off energies were typically 5% under the measured ones (in Carrier and Wei, arXiv:cond-mat/0403409), while its gaps are usually too narrow, and its spin splittings have had only one test against measurement (Sakano et al., arXiv:1205.3005)."}, "notes": ["The bands, and so the gap, were made self-consistent with spin–orbit coupling, with no atom moved.", "The crystal has an inversion, which with time reversal keeps every level twofold, so no band's spins are split.", "Coordinates of k are in the reciprocal axes of the conventional cell.", "The remaining notes are on the crystal's structure and ground state.", "The gap in r²SCAN+rVV10 is typically 20 to 30% too narrow, by our tests."], "structure": {"cell": {"a": 6.571, "b": 7.973, "c": 8.1, "alpha": 117.95, "beta": 95.48, "gamma": 104.98}, "sites": [["Sr", "2i", 0.0623, 0.2204, 0.3065], ["H", "2i", 0.207, 0.9134, 0.4705], ["H", "2i", 0.3147, 0.9342, 0.0548], ["H", "2i", 0.3535, 0.1058, 0.0073], ["H", "2i", 0.3694, 0.0465, 0.6779], ["H", "2i", 0.4796, 0.8018, 0.5415], ["H", "2i", 0.4931, 0.6099, 0.3769], ["C", "2i", 0.102, 0.3126, 0.8317], ["C", "2i", 0.1734, 0.4826, 0.7977], ["C", "2i", 0.2397, 0.444, 0.031], ["C", "2i", 0.3151, 0.609, 0.9937], ["O", "2i", 0.0256, 0.866, 0.2644], ["O", "2i", 0.128, 0.5107, 0.6611], ["O", "2i", 0.2395, 0.0113, 0.0228], ["O", "2i", 0.2714, 0.4233, 0.1737], ["O", "2i", 0.2739, 0.9086, 0.5814], ["O", "2i", 0.4168, 0.2695, 0.5006], ["O", "2i", 0.4448, 0.7889, 0.0906]], "relaxed_in": "r²SCAN+rVV10", "starting_structure": "a calculated one from the Materials Cloud three-dimensional crystals database, as copied in the data set Massive Atomic Diversity"}, "values": {"r²SCAN_gap_without_the_coupling_eV": 2.91, "r²SCAN_gap_with_the_coupling_eV": 2.91, "valence_top_at": "near k = (0.08, 0.5, −0.17)", "conduction_bottom_at": "zone-boundary point k = (0.5, −0.5, 0)", "valence_spin_splitting_meV": 0, "valence_spin_splitting_coefficient_α_eV_Å": 0, "conduction_spin_splitting_meV": 0, "conduction_spin_splitting_coefficient_α_eV_Å": 0}, "ground_state": {"method": "r²SCAN+rVV10", "program": "dft", "energy_above_hull_meV_per_atom": 165, "magnetic_order": "none"}, "notes_on_the_results": {"notes": ["Without the coupling, neither edge is a threefold level that lies clear of the other bands, so no split-off energy is given.", "The remaining notes are on the crystal's structure and ground state.", "Another structure of this formula, in space group P2_1, lies 45 meV per atom below the crystal."]}, "run_times": {"this_property": ["r²SCAN single point, 2 runs (36 atoms): 7 s (36 k-points) and 16 s (120 k-points) on 16 vCPUs (AMD EPYC).", "r²SCAN single point with band energies, 3 runs (36 atoms, 36 k-points): from 8 s (bands at 15 k-points) to 17 s (bands at 67 k-points) on 16 vCPUs (AMD EPYC), summing to 41 s.", "r²SCAN+SOC single point with band energies (36 atoms, 36 k-points, with a search for the band edges over many further k-points): 23 s on 16 vCPUs (AMD EPYC).", "Together these used 23 vCPU-minutes."]}}